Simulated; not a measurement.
{"formula": "GeF2", "space_group": "Pnma", "property": "point defect", "of": {"defect": "F vacancy", "site_is_one_of": [["F", "4a", 0, 0, 0], ["F", "4c", 0.2781, 0.25, 0.9819]]}, "method": {"name": "r²SCAN+rVV10 supercell at one k-point, searched from several starting structures in PBEsol, corrected for its size, and set against HSE06's band edges", "program": "VASP 6.6.1, with our DFT code for the band edges and the permittivity, and pydefect 0.10.1 for the correction", "known_error": "Seven anion vacancies' levels were 0.6 eV from measured ones on average; formation energies were 0.5 eV off for Schottky and Frenkel pairs, nearly all in halides, and a like calculation of neutral oxygen vacancies was 0.8 eV off."}, "notes": ["Charges from +1 to −1 were calculated, in a supercell of 48 atoms whose images lie 9.8 Å apart. There, at one mean-value k-point, away from Γ, VASP relaxed seven defect structures with PBEsol, and then, with r²SCAN+rVV10, the best at each charge that the defect held. A relaxation stops, often at its first step in the second functional, once it is predicted to gain under 4 meV more in the first or 8 meV in the second, and that gain is counted. One that runs out of steps may have up to 50 meV left. The size correction (after Kumagai and Oba) uses a static permittivity of 5.5 to 17.1 by axis.", "The remaining notes are on the crystal's structure and ground state.", "The gap of a halide in r²SCAN+rVV10 is typically 25 to 35% too narrow, by our tests."], "caution": "Some of these results are doubtful; see the notes after them.", "values": {"stable_charges": null, "transition_levels": null, "formation_energy_with_fermi_level_at_valence_band_top_eV": null, "formation_energy_with_fermi_level_in_mid_gap_eV": null}, "structure": {"cell": {"a": 8.271, "b": 5.224, "c": 4.285}, "sites": [["Ge", "4c", 0.1131, 0.25, 0.2612], ["F", "4a", 0, 0, 0], ["F", "4c", 0.2781, 0.25, 0.9819]], "relaxed_in": "r²SCAN+rVV10", "starting_structure": "a calculated one from the Materials Project"}, "ground_state": {"method": "r²SCAN+rVV10", "program": "our DFT code", "energy_above_hull_meV_per_atom": 28, "magnetic_order": "none"}, "notes_on_the_results": {"notes": ["The band edges are HSE06's, by our DFT code, 5.2 eV apart. Aligned by the mean electrostatic potential, HSE06's valence-band top lies 0.33 eV below r²SCAN+rVV10's, and its conduction-band bottom 0.43 eV above r²SCAN+rVV10's, whose gap is 4.45 eV with the supercell's settings. Unless it is said below, a deep level stays put while those edges move, so its depth changes by that edge's shift.", "The defect's levels aren't settled, since at a charge of +1 and 0 the whole cell rearranged. Started from the same rearrangement, the perfect supercell falls by 0.72 eV in PBEsol, so at the search's rough settings the crystal itself isn't stable.", "The study goes on without counting those runs of the defect, so none of the numbers below is settled. That leaves no calculated state at a charge of +1, though one there may be stable. It may lie far lower, so any formation energy below may be far too high, and any charge beyond those that were calculated is a guess. As the Fermi level rises through the gap, the defect's charge goes from 0 to −1. (0/−1) lies 3.39 eV above the valence-band top and 1.82 eV below the conduction-band bottom.", "At a charge of 0, with one unpaired electron and 80% of the atoms' spin on two Ge, its 2 nearest Ge (at first 1.96 Å away) move about 0.55 Å inwards. At a charge of −1, its 2 nearest Ge (at first 1.96 Å away) move about 0.6 Å inwards.", "Formation energy, not settled: 1.44 eV with the Fermi level in mid-gap (1.44 eV at the valence-band top and −0.38 eV at the conduction-band bottom), under the conditions of growth that favour the defect most, with a chemical potential, counted from the element at 0 K, of −3.33 eV for F, in equilibrium with elemental Ge and solid Ge₃F₈ from the Materials Project. Where the energy is below zero, the defect would form until it had moved the Fermi level. These energies put the crystal 28 meV per atom above its competing phases of other formulas, which is within the functional's error, so it is taken as level with them, which narrows the chemical potentials' range or fixes them.", "At a charge of −1 the defect can capture a hole from the valence-band top, which frees 3.39 eV. Its luminescence isn't settled, since its levels aren't, so these numbers are only for information. The atoms then move, by 4.2 amu^½ Å in mass-weighted distance, and give 1.05 eV to phonons, so the emission peaks at 2.34 eV. Of that relaxation, 0.51 eV is the correction for the cell's size, mostly for the ions' polarisation beyond it. The motion and its forces are only those within the cell. By the forces that set off that motion, the phonons' mean energy is 40 meV, and so the Huang–Rhys factor is 26. That makes the band 0.49 eV wide at half its height in the cold, and 0.60 eV at 300 K. The two states' parabolas cross 1.3 eV up, which is the classical barrier to capture without light. Any error in HSE06's gap passes into these energies.", "At a charge of +1 and 0 at least one starting structure didn't settle, or rearranged the whole cell, and is left out. It didn't settle on every site, so a lower one may have been missed.", "These further numbers aren't settled. States at a charge of +1 and 0 aren't counted, since the whole cell rearranged. If they are counted, then by r²SCAN+rVV10's own states, at +1, 0 and −1, (+1/0) lies 2.36 eV below the conduction-band bottom, and (0/−1) lies 1.59 eV below the conduction-band bottom. A rearranged cell's energy may include the 0.72 eV that the perfect supercell gains too. The formation energy in mid-gap is then 0.97 eV, under the conditions of growth that favour the defect most.", "The remaining notes are on the crystal's structure and ground state.", "Another structure of this formula, a measured one (COD 1528938) in space group P2_12_12_1, lies 7 meV per atom below the crystal."]}, "run_times": {"this_property": ["Our DFT code, r²SCAN single point, 2 runs (12 atoms): 7 s (48 k-points) and 12 s (210 k-points) on 4 vCPUs (AMD EPYC).", "Our DFT code, r²SCAN single point with band energies, 2 runs (12 atoms, 48 k-points): 7 s (bands at 18 k-points) and 12 s (bands at 67 k-points) on 4 vCPUs (AMD EPYC).", "Our DFT code, HSE06 single point with band energies (12 atoms, 32 k-points, bands at 2 k-points): 34 s on 16 vCPUs (AMD EPYC).", "Our DFT code, r²SCAN single point with band energies (12 atoms, 108 k-points, bands at 4 k-points): 12 s on 4 vCPUs (AMD EPYC).", "Our DFT code, r²SCAN DFPT Γ-point phonons, permittivity and Born charges with their ground state (12 atoms, 48 k-points, further k-points of its own for the field's response): 29 s on 16 vCPUs (AMD EPYC).", "pydefect, finite-size charge corrections, 8 runs: 2 to 4 s each on 4 vCPUs (AMD EPYC), summing to 20 s.", "Its runs, timed or not, include those on the perfect crystal, and any on an element, but not those behind its hull of competing phases."]}}